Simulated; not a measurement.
{"formula": "GeBSe4", "space_group": "I4_1/a", "property": "Bader charges", "method": {"name": "r²SCAN+rVV10, with Bader's analysis of the density", "program": "our DFT code", "known_error": "In our tests on over 100 crystals, our DFT code's and VASP's mean charges of an element differed by 0.01 e in the median, and by about 0.3 e at most, in perchlorates, where our DFT code's match a calculation with all the electrons."}, "notes": ["A Bader charge is not an oxidation state: in a salt it's usually smaller, and in an alloy it also counts how the atoms share the space.", "Our own script averages the atoms' charges, and gives any maximum of the density on a bond between two like atoms of a non-metal or metalloid to those atoms.", "Electrons between the atoms, as in an electride, count as an atom's unless the density has a maximum there."], "values": {"mean_charges_e": {"Ge": 1.0, "B": 0.79, "Se": -0.45}, "mean_basin_volumes_Å3": {"Ge": 14.9, "B": 7.0, "Se": 28.4}}, "structure": {"origin_choice": 2, "cell": {"a": 4.836, "c": 23.168}, "sites": [["Ge", "4a", 0, 0.25, 0.125], ["B", "4b", 0, 0.25, 0.625], ["Se", "16f", 0.2226, 0.0251, 0.6857]], "relaxed_in": "r²SCAN+rVV10", "starting_structure": "a calculated one from the Alexandria database"}, "ground_state": {"method": "r²SCAN+rVV10", "program": "our DFT code", "energy_above_hull_meV_per_atom": 77, "magnetic_order": "none"}, "notes_on_the_results": {"notes": ["The remaining notes are on the crystal's structure and ground state.", "The crystal's relaxation began in space group P-1 with 12 atoms in the primitive cell, and ended within 0.03 Å of the higher symmetry of space group I4_1/a."]}, "run_times": {"this_property": ["Our DFT code, r²SCAN+rVV10 single point with Bader charges (12 atoms, 360 k-points): 27 s on 16 vCPUs (AMD EPYC)."]}}